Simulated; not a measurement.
{"formula": "YbCrTeO6", "space_group": "P-31c", "property": "orbital make-up of the electronic states", "method": {"name": "r²SCAN+U (U = 1 eV on Cr), with Löwdin's projections of the states", "program": "our DFT code", "known_error": "In our tests on eleven compounds of Cr to Ni, VASP's U, which acts on other orbitals than our DFT code's, gave the d states 1 to 9 points more of the valence edge, in one made the lowest empty state another band's, and moved the d states' centre up by up to 0.4 eV and the anion's p down by up to 0.6 in the five where those were compared, while another choice of orbitals often changes a share by 10 to 60% of itself."}, "notes": ["Our DFT code projects the states on free atoms' orbitals, made orthogonal by Löwdin's method, and our own script averages over energy, so counts and shares are approximate.", "A shell's centre is the mean energy of the middle 80% of its filled states, over all its element's atoms, and its marks are the means around their 10% and 90% points. Its count includes its share of the bonds, so a formally empty shell has one too.", "What a shell has below the lowest energy that is counted, as in the 2s bands of N, O and F, is left out, so its count can be short.", "Energies are from the valence-band top, and states are counted down to −12 eV, or −17 for Te 5s. A shell may have gaps between its marks, so its centre is a mean and needn't be a level. Weight in a distant band can pull a mark far out, and the centre too.", "The U lowers the filled states of the shell that it acts on and raises the empty ones, so these figures depend on its size.", "The shares of the highest filled and the lowest empty state are means over any states that are degenerate with them. Those within 0.3 eV can differ, since a flatter band nearby can outweigh that state.", "The rest of the states lies in shells that aren't named, such as most elements' outer s, or in no orbital, as between the atoms. Most metals' empty p shells aren't projected on, so their neighbours' counts and shares take in part of that weight.", "The d shell of Yb is wide enough to take in part of the neighbours' states, so its weight in the filled states can be too high.", "These states are calculated without spin–orbit coupling, which would split Te 5p and Yb 4f.", "The remaining notes are on the crystal's structure and ground state.", "r²SCAN binds trivalent Yb too weakly, by about 0.6 eV for each Yb atom beyond its usual error, and divalent YbCl₂ by 0.4, in our tests against measurement. It also puts Yb's filled 4f levels too high, which narrows the gap of a compound of divalent Yb or closes it.", "Beside the open 4f shell of trivalent Ce, Eu or Yb, the gap in r²SCAN+U usually opens at the 4f levels, and was 4 to 8 times too narrow in our tests on five oxides.", "r²SCAN+U can choose the wrong magnetic order, or give one to a crystal that really has none."], "caution": "The crystal's structure or ground state is in some doubt; see the notes after the results.", "values": {"filled_shells": {"Yb 5d": {"electrons_per_atom": 1.0, "centre_eV": -3.87, "lower_mark_eV": -6.4, "upper_mark_eV": -1.7}, "Yb 4f": {"electrons_per_atom": 13.1, "centre_eV": -1.73, "lower_mark_eV": -2.8, "upper_mark_eV": -0.8}, "Cr 3d": {"electrons_per_atom": 4.1, "centre_eV": -2.01, "lower_mark_eV": -5.2, "upper_mark_eV": -0.2}, "Te 5s": {"electrons_per_atom": 0.7, "centre_eV": -9.98, "lower_mark_eV": -10.1, "upper_mark_eV": -7.6}, "Te 5p": {"electrons_per_atom": 1.2, "centre_eV": -6.17, "lower_mark_eV": -6.5, "upper_mark_eV": -4.4}, "O 2p": {"electrons_per_atom": 5.0, "centre_eV": -3.26, "lower_mark_eV": -6.1, "upper_mark_eV": -1.4}}, "shares_within_0.3_eV_of_the_valence_band_top_percent": {"Cr 3d": 53, "O 2p": 36, "Yb 4f": 6, "Yb 5d": 1, "Te 5p": 1, "Te 5s": 1, "the rest": 2}, "shares_within_0.3_eV_of_the_conduction_band_bottom_percent": {"Yb 4f": 87, "O 2p": 8, "Cr 3d": 4, "the rest": 1}, "shares_of_the_highest_filled_state_percent": {"Cr 3d": 48, "O 2p": 38, "Yb 4f": 11, "the rest": 2}, "shares_of_the_lowest_empty_state_percent": {"Yb 4f": 92, "O 2p": 5, "Cr 3d": 2, "the rest": 1}}, "structure": {"cell": {"a": 5.104, "c": 9.589}, "sites": [["Yb", "2b", 0, 0, 0], ["Cr", "2c", "1/3", "2/3", 0.25], ["Te", "2d", "2/3", "1/3", 0.25], ["O", "12i", -0.0079, 0.3554, 0.139]], "relaxed_in": "r²SCAN+U (U = 1 eV on Cr)", "starting_structure": "a calculated one from the Open Quantum Materials Database"}, "ground_state": {"method": "r²SCAN+U", "program": "our DFT code", "energy_above_hull_meV_per_atom": 0, "magnetic_order": "antiferromagnetic", "kind_of_order_is_decided_in_this_method": false}, "notes_on_the_results": {"notes": ["The remaining notes are on the crystal's structure and ground state.", "The magnetic order is undecided, since the states that were compared may fill their orbitals differently.", "The electrons with a U may settle in several states, and this is the lowest that a search found in this cell.", "The ground state's band edges weren't searched for again with spin–orbit coupling, so its gap with that may be too wide."]}, "run_times": {"this_property": ["Our DFT code, r²SCAN+U single point with density of states, with its SCF unconverged (36 atoms, 72 k-points, 462-point k-mesh for the density of states, spin-polarised): 5.9 min on 16 vCPUs (AMD EPYC).", "Our DFT code, r²SCAN+U single point with density of states (36 atoms, 72 k-points, 462-point k-mesh for the density of states, spin-polarised): 8.7 min on 32 vCPUs (AMD EPYC).", "Together these used 6.2 vCPU-hours."]}}